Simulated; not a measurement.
{"formula": "KCu2P2S6", "space_group": "C2/m", "property": "relaxed structure and formation energy", "method": {"name": "r²SCAN+rVV10", "program": "dft", "known_error": "On compounds with a large volume per atom in our tests, it missed measured formation enthalpies by 0.06 eV per atom and volumes by 1.7% on average. Its competing phases and elements may have used any of our builds. Put on one zero, their energies agreed within 0.13 meV per atom in nine of ten, but about one magnetic run in fifty ended in another state."}, "notes": ["A learned potential took the relaxation's first steps, and DFT finished it. No distortion of lower symmetry was looked for, except any that an order of spins or orbitals brings, so the crystal may be unstable against one.", "The hull is built from a list of measured and predicted phases of these elements, in the same method. Most of those were relaxed by a learned potential and then loosely by DFT, which in a few left the potential's cell as it was.", "In our tests the cohesive energies of 22 transition metals missed by 0.4 eV per atom on average, and a compound carries its elements' errors in proportion.", "A label such as S1 counts that element's sites, in the structure's order.", "The formation energy is relative to bcc K, fcc Cu, black P (measured enthalpies usually start from red P or else from white P, which lies higher) and orthorhombic S₈.", "Our list of phases has no other structure of this formula, so none was compared.", "Its gap is called direct or indirect in the zone of the magnetic cell, which is twice as large as the crystal's primitive cell and folds its bands.", "r²SCAN+rVV10 can choose the wrong magnetic order, or give one to a crystal that really has none."], "caution": "Some of these results are doubtful; see the notes after them.", "structure": {"cell": {"a": 8.102, "b": 9.561, "c": 7.772, "beta": 120.52}, "sites": [["K", "2a", 0, 0, 0], ["Cu", "4h", 0, 0.3114, 0.5], ["P", "4i", 0.1557, 0, 0.6183], ["S", "4i", 0.3028, 0, 0.4645], ["S", "8j", 0.1974, 0.1781, 0.7728]], "relaxed_in": "r²SCAN+rVV10", "before_relaxation": {"source": "a calculated one from the Alexandria database", "space_group": "C2/m", "cell": {"a": 8.217, "b": 9.708, "c": 7.85, "beta": 115.8}, "sites": [["K", "2a", 0, 0, 0], ["Cu", "4h", 0, 0.3127, 0.5], ["P", "4i", 0.1475, 0, 0.6055], ["S", "4i", 0.301, 0, 0.4513], ["S", "8j", 0.181, 0.1767, 0.7532]]}}, "values": {"formation_energy_eV_per_atom": -0.492, "energy_above_hull_meV_per_atom": 73, "cohesive_energy_eV_per_atom": 3.65, "band_gap_eV": 0.07, "gap_is_direct": false, "least_direct_gap_eV": 0.12, "density_g_per_cm3": 2.69, "volume_Å3_per_atom": 23.57, "magnetic_order": "antiferromagnetic", "kind_of_order_is_decided_in_this_method": true, "net_moment_μB_per_formula_unit": 0.0, "dimensions_of_bonding": 3, "is_polar": false, "nearest_neighbours_Å": {"P–S": 2.01, "Cu–S": 2.29, "K–S": 3.17}, "neighbours": {"K": "10 S (2 at 3.17, 4 at 3.38 and 4 at 3.77 Å)", "Cu": "4 S (2 at 2.29 and 2 at 2.33 Å) [CuS₄, with angles of 79, 102, 112 and 131°]", "P": "3 S (2 at 2.01 and 1 at 2.07 Å) and 1 P at 2.24 Å", "S1": "1 P at 2.07 Å, 2 Cu at 2.33 Å and 1 K at 3.17 Å", "S2": "1 P at 2.01 Å, 1 Cu at 2.29 Å (P–S–Cu 95°) and 2 K at 3.38 and 3.77 Å"}, "shortest_distances_of_other_pairs_Å": {"Cu–Cu": 3.61, "K–P": 3.77}, "lowest_mixture_of_other_formulas": [{"formula": "KCuP2S5", "space_group": "P2_1/c", "share_of_atoms": 0.409, "formation_energy_eV_per_atom": -0.603, "structure_is_by_analogy": true}, {"formula": "Cu3PS4", "space_group": "Pmn2_1", "share_of_atoms": 0.364, "formation_energy_eV_per_atom": -0.376, "structure_is_from": "the Materials Project"}, {"formula": "K2P2S6", "space_group": "Immm", "share_of_atoms": 0.227, "formation_energy_eV_per_atom": -0.796, "structure_is_from": "the Materials Project"}], "energy_above_that_mixture_meV_per_atom": 73}, "notes_on_the_results": {"notes": ["Through its 4 S, Cu shares an edge with 1 Cu, and corners with 4 P. Through its 3 S, P shares corners with 4 Cu. That count leaves out K.", "DFT often gives a metal weak moments that the real one lacks, so this one's may not be real.", "In r²SCAN+rVV10, a gap as narrow as this crystal's is often half the real one, or less."]}, "run_times": {"relaxation_and_ground_state": ["The learned potential PET-MAD, first guess at the structure, which DFT may not use (11 atoms): 11 s on 4 vCPUs (Intel Xeon).", "r²SCAN+rVV10 single point (11 atoms, 36 k-points, spin-polarised): 15 s on 4 vCPUs (Intel Xeon).", "r²SCAN+rVV10 single point, 24 runs: from 4 s (11 atoms, 147 k-points, light settings) to 57 s (22 atoms, 180 k-points, spin-polarised) on 16 vCPUs, summing to 7.0 min.", "r²SCAN+rVV10 relaxation, 3 runs (spin-polarised): from 25 s (22 atoms, 80 k-points, 2 steps) to 68 s (11 atoms, 144 k-points, 8 steps) on 16 vCPUs (Intel Xeon), summing to 2.1 min.", "r²SCAN+rVV10 single point with band energies, 2 runs (22 atoms, 180 k-points, spin-polarised): 54 s (bands at 29 k-points) and 58 s (bands at 145 k-points) on 16 vCPUs (Intel Xeon).", "Together these used 3.0 vCPU-hours."]}}